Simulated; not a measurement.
{"molecule": "W(CO)4", "what": "How tetracarbonyltungsten ionises, takes up an electron and breaks into ions, in the gas", "formula": "C4O4W", "ligands": {"CO": "carbonyl"}, "about": "Each species is calculated as one molecule in vacuum, in its lowest form found. Molecules are chosen to fill series, and some have never been made.", "series": ["The ions of M(CO)4, in the gas", "The ions of W(CO)3L (L neutral), in the gas", "The ions of W(CO)ₙ, in the gas", "Ions by the loss of CO from M(CO)4, in the gas", "Ions by the loss of CO from W(CO)3L (L neutral), in the gas", "Ions by the loss of L from W(CO)3L (L neutral), in the gas", "Ions by the loss of CO from W(CO)ₙ, in the gas"], "method": {"program": "PySCF 2.15.1, with density fitting. Our own code converges most of its orbitals, by direct minimisation, moves the atoms, and does some of its sums in a faster order.", "structures": "Relaxed in ωB97X-D3(BJ) and def2-TZVP (def2-SVP on C and H past 12 atoms), with core potentials beyond Kr, and with diffuse s and p functions for an anion. Differences of its forces gave the harmonic vibrations. Hirshfeld's charges and spins rest on spherical, spin-restricted Hartree–Fock atoms in their ground configurations, with fractional fillings.", "search": "A neutral's shapes, conformers and spins were searched with the learned potential OrbMol-v2, and then with DFT. Each ion was relaxed in its likely spins, first in def2-SVP, from the neutral's structure, from forms that the potential proposed and, with up to 8 atoms, from stretched and bent ones. It's the lowest form that any start reached, even if its bonds changed. Other isomers weren't searched for, and may lie lower.", "energies": "Differences of single points on those structures, with all electrons and scalar relativity (X2C), in x2c-TZVPPall with diffuse s, p and d functions (on H, x2c-TZVPall with a diffuse s). Each electronic state is the lowest found in ωB97X-D3(BJ), and the other methods start from it. Open shells are unrestricted, and so is a singlet where that was found to lower it. The main method is ωB97M-V, whose VV10 term is added after convergence, and B2GP-PLYP is a double hybrid. Each species has the spin that is lowest in ωB97M-V, unless all three other functionals put another lower. PBE0, and r²SCAN more so, tend to spread a hole or an extra electron too widely, which makes such ions too stable. An anion counts only if it holds its electron, in ωB97M-V and at its own structure, since the energy of one that doesn't depends on the basis.", "CCSD(T)": "On BHandHLYP's determinant of the same state, in x2c-QZVPPall with diffuse s to f functions (on H, x2c-TZVPPall with diffuse s and p). The empty orbitals are cut to the natural ones with fillings over about 10⁻⁴, and MP2 adds the rest. The valence is correlated, with the outer core of groups 1 to 12 and the filled d shell of groups 13 and 14. It isn't extrapolated to a complete basis.", "shared_terms": "Every method's value includes the same spin–orbit shift, from two-component X2C with Boettger's screening, in a split-valence basis, with 30% exact and 70% non-collinear Slater exchange, whose spin part is scaled where a transition metal's spin would otherwise change. In tests that scaling itself lowered a state by up to 0.14 eV (2% of an ionisation energy), and which states had it isn't recorded. The shift can also miss much of a degenerate level's lowering, which matters most in small radicals of heavy metals. Adiabatic values and thresholds are for 0 K, with the same unscaled zero-point energies. Vertical ones have none. An affinity is positive where the anion lies below the neutral.", "neutrals_whose_search_was_refined_in_PBE0-D3(BJ)_in_dft": ["W(CO)4", "W(CO)3", "CO"]}, "checks_against_measurements": ["On 24 measured vertical ionisation energies of transition metals' compounds (d⁰ and d¹⁰ halides and oxides, metallocenes and two carbonyls), ωB97M-V is off by a mean of 0.22 eV (2.3%), which passes the limit of 5% that was set beforehand, as do its trends. It had no case like this one, so this counts as unchecked.", "On 23 measured adiabatic ionisation energies of transition metals' compounds (small oxides, carbonyls, Cp compounds and three monofluorides), ωB97M-V is off by a mean of 0.22 eV (2.9%), which passes the limit of 5% that was set beforehand, as do its trends. It had no case like this one, so this counts as unchecked.", "On 36 measured adiabatic electron affinities of transition metals' compounds (mostly oxides and carbonyls, with only two halides), ωB97M-V is off by a mean of 0.20 eV (9.8%), which passes the limit of 12% that was set beforehand, as do its trends. Its mean signed error is -5.6%, and its largest is 0.82 eV. Its differences between related molecules are 32% off, and 71 of the 72 that are clearly not zero have the right sign. The other methods' mean errors are PBE0-D3(BJ) 9.5% on 36, r²SCAN-D4 10.7% on 36, B2GP-PLYP-D3(BJ) 18.5% on 36, CCSD(T) 4.9% on 30.", "On 14 measured vertical detachment energies (two thirds of them of metal halides' closed-shell anions), ωB97M-V is off by a mean of 0.13 eV (2.7%), but that is too few to judge. It gave no value for 1 more. Its mean signed error is -2.0%, and its largest is 0.22 eV. Its differences between related molecules are 17% off, and 5 of the 5 that are clearly not zero have the right sign. The other methods' mean errors are PBE0-D3(BJ) 11.1% on 14, r²SCAN-D4 15.0% on 14, B2GP-PLYP-D3(BJ) 5.4% on 14, CCSD(T) 1.2% on 14.", "On 16 measured thresholds of dissociative ionisation (of halomethanes, three hydrides and three carbonyls), ωB97M-V is off by a mean of 0.25 eV (2.1%), which passes the limit of 3% that was set beforehand, as do its trends. It had no case like this one, so this counts as unchecked.", "Vertical affinities and the other thresholds have no check of their own."], "check_of_the_search": "120 of these molecules, of up to 25 atoms, were drawn at random and calculated again from other starts, with twice the search. Of 63 main-group ones, 59 kept their ionisation energies and adiabatic affinity within 0.05 eV (about 0.5% of an ionisation energy), and in 1 a value changed by over 0.2 eV or only one search found the ion. Of 57 with a transition metal, 54 kept their ionisation energies and adiabatic affinity within 0.05 eV (about 0.5% of an ionisation energy), and in none a value changed by over 0.2 eV or only one search found the ion.", "check_in_a_second_code": "Psi4 1.11 repeated ωB97M-V's single points for 56 small molecules drawn at random, from its own first guess and with no search for the electronic state. Of 99 adiabatic ionisation energies and affinities, 88 agree within 0.02 eV (about 0.2% of an ionisation energy, or 1% of an affinity), and 9 differ by over 0.1 eV. In 8 of those Psi4's total energies are the higher, as they would be if it stopped in a higher state. The median difference is 0.3 meV. ", "doubts": ["Some of these results are doubtful; see the notes after them."], "ionisation": {"vertical_ionisation_energy": {"eV": {"ωB97M-V": 8.03, "PBE0-D3(BJ)": 8.32, "r²SCAN-D4": 8.41, "B2GP-PLYP-D3(BJ)": 8.4, "CCSD(T)": 8.26}, "agreement": "They agree on its sign, and span 0.38 eV (5% of ωB97M-V's).", "of_which_eV": {"spin–orbit": -0.08}}, "adiabatic_ionisation_energy": {"eV": {"ωB97M-V": 7.83, "PBE0-D3(BJ)": 8.23, "r²SCAN-D4": 8.36, "B2GP-PLYP-D3(BJ)": 8.31, "CCSD(T)": 8.14}, "agreement": "They agree on its sign, and span 0.53 eV (7% of ωB97M-V's).", "of_which_eV": {"zero-point": -0.02, "spin–orbit": -0.02}}, "the_ion's_relaxation_from_the_neutral's_structure_in_ωB97M-V_eV": -0.23, "the_orbital_that_is_emptied_in_ωB97M-V": {"percent_on": {"W 5d": 65, "O 2p": 22, "C 2p": 11}, "rms_radius_Å": 1.8, "without_that_electron_it_is_a": "doublet"}}, "attachment": {"vertical_electron_affinity": {"eV": {"ωB97M-V": 1.71, "PBE0-D3(BJ)": 1.85, "r²SCAN-D4": 1.92, "B2GP-PLYP-D3(BJ)": 1.79, "CCSD(T)": 1.78}, "agreement": "They agree on its sign, and span 0.21 eV (12% of ωB97M-V's).", "of_which_eV": {"spin–orbit": 0.03}}, "adiabatic_electron_affinity": {"eV": {"ωB97M-V": 1.85, "PBE0-D3(BJ)": 2.03, "r²SCAN-D4": 2.16, "B2GP-PLYP-D3(BJ)": 1.98, "CCSD(T)": 1.97}, "agreement": "They agree on its sign, and span 0.31 eV (17% of ωB97M-V's).", "of_which_eV": {"zero-point": 0.03, "spin–orbit": 0.02}}, "anion's_vertical_detachment_energy": {"eV": {"ωB97M-V": 1.99, "PBE0-D3(BJ)": 2.12, "r²SCAN-D4": 2.17, "B2GP-PLYP-D3(BJ)": 2.04, "CCSD(T)": 2.03}, "agreement": "They agree on its sign, and span 0.18 eV (9% of ωB97M-V's).", "of_which_eV": {"spin–orbit": 0.02}}, "the_ion's_relaxation_from_the_neutral's_structure_in_ωB97M-V_eV": -0.12, "the_extra_electron's_orbital_in_the_relaxed_anion_in_ωB97M-V": {"percent_on": {"C 2p": 35, "W 6s": 18, "W 5d": 18, "O 2p": 13, "C 2s": 5, "beyond the free atoms' filled and partly filled shells": 11}, "rms_radius_Å": 2.2, "without_that_electron_it_is_a": "singlet"}}, "breaking": {"a_threshold_is": "The least energy that an electron has to bring, for two parts at rest in their lowest forms. An ion can appear later than that, since no barrier or rate of breaking is calculated, and attachment happens only at the molecule's resonances, which aren't calculated either. A negative threshold means that the step gives out energy. To break a bond into neutrals or an ion pair, an electron usually has to excite the molecule first, which can take several eV more than the energy given. Only the breaks that are listed were calculated, and another, such as one within a ligand or the loss of H2 or HX, may need less.", "breaks": [{"parts": [{"species": "W(CO)3", "name": "tricarbonyltungsten", "spins": {"W(CO)3": "singlet", "W(CO)3⁺": "doublet", "W(CO)3⁻": "doublet"}, "in_ωB97M-V_eV": {"adiabatic ionisation energy": 7.76, "adiabatic electron affinity": 1.68}}, {"species": "CO", "name": "carbon monoxide", "spins": {"CO": "singlet", "CO⁺": "doublet"}, "in_ωB97M-V_eV": {"adiabatic ionisation energy": 14.21}, "notes": ["No form of CO⁻ was found that holds its electron and lies less than 1 eV above CO, in ωB97X-D3(BJ) and without zero-point energy."]}], "thresholds": [{"bond dissociation energy at 0 K": "W(CO)4 → W(CO)3 + CO", "eV": {"ωB97M-V": 1.81, "PBE0-D3(BJ)": 2.04, "r²SCAN-D4": 2.12, "B2GP-PLYP-D3(BJ)": 1.98, "CCSD(T)": 1.78}, "agreement": "They agree on its sign, and span 0.34 eV (19% of ωB97M-V's).", "of_which_eV": {"zero-point": -0.08, "spin–orbit": 0.0}}, {"dissociative ionisation": "e⁻ + W(CO)4 → W(CO)3⁺ + CO + 2 e⁻", "eV": {"ωB97M-V": 9.57, "PBE0-D3(BJ)": 10.14, "r²SCAN-D4": 10.32, "B2GP-PLYP-D3(BJ)": 10.2, "CCSD(T)": 9.87}, "agreement": "They agree on its sign, and span 0.75 eV (8% of ωB97M-V's).", "of_which_eV": {"zero-point": -0.09, "spin–orbit": -0.03}, "dissociation_energy_of_W(CO)4⁺_into_these_in_ωB97M-V_eV": 1.73}, {"dissociative ionisation": "e⁻ + W(CO)4 → W(CO)3 + CO⁺ + 2 e⁻", "eV": {"ωB97M-V": 16.02, "PBE0-D3(BJ)": 16.02, "r²SCAN-D4": 15.95, "B2GP-PLYP-D3(BJ)": 16.01, "CCSD(T)": 15.78}, "agreement": "They agree on its sign, and span 0.24 eV (1% of ωB97M-V's).", "of_which_eV": {"zero-point": -0.08, "spin–orbit": 0.0}, "dissociation_energy_of_W(CO)4⁺_into_these_in_ωB97M-V_eV": 8.19}, {"dissociative attachment": "e⁻ + W(CO)4 → W(CO)3⁻ + CO", "eV": {"ωB97M-V": 0.13, "PBE0-D3(BJ)": 0.2, "r²SCAN-D4": 0.22, "B2GP-PLYP-D3(BJ)": 0.13, "CCSD(T)": -0.11}, "agreement": "They disagree on its sign, and span 0.33 eV (254% of ωB97M-V's).", "of_which_eV": {"zero-point": -0.09, "spin–orbit": -0.05}, "dissociation_energy_of_W(CO)4⁻_into_these_in_ωB97M-V_eV": 1.99}, {"ion pair": "e⁻ + W(CO)4 → W(CO)3⁻ + CO⁺ + e⁻", "eV": {"ωB97M-V": 14.35, "PBE0-D3(BJ)": 14.18, "r²SCAN-D4": 14.05, "B2GP-PLYP-D3(BJ)": 14.16, "CCSD(T)": 13.89}, "agreement": "They agree on its sign, and span 0.46 eV (3% of ωB97M-V's).", "of_which_eV": {"zero-point": -0.09, "spin–orbit": -0.05}}]}], "notes": ["In ωB97M-V the lowest dissociative ionisation here is e⁻ + W(CO)4 → W(CO)3⁺ + CO + 2 e⁻, at 9.57 eV. It's the lowest in the other methods too."]}, "structures": [{"species": "W(CO)4", "spin": "singlet", "in_ωB97X-D3(BJ)": {"parts": [{"part": "W", "count": 1, "Hirshfeld_charge_e": 0.29}, {"part": "CO", "count": 2, "distances_Å": {"W–C": 1.93}, "Hirshfeld_charge_e": -0.12}, {"part": "CO", "count": 2, "distances_Å": {"W–C": 2.051}, "Hirshfeld_charge_e": -0.03}], "angles_degrees": {"C–W–C": [87, 88, 174]}, "zero_point_energy_eV": 0.911, "atoms_Å": "W 0.000 0.000 0.000; C 0.463 1.441 -1.197; O 0.744 2.290 -1.923; C 1.925 0.061 0.704; O 3.029 0.103 0.989; C 0.615 -1.207 -1.373; O 0.986 -1.916 -2.203; C -1.847 -0.047 -0.889; O -2.821 -0.063 -1.482"}}, {"species": "W(CO)4⁺", "spin": "doublet", "⟨S²⟩_in_ωB97M-V": 0.75, "spins_relaxed": ["doublet", "quartet"], "electronic_energies_of_other_low_spins_over_this_one_eV": {"quartet": {"ωB97M-V": 0.25, "PBE0-D3(BJ)": 0.41, "r²SCAN-D4": 0.53, "B2GP-PLYP-D3(BJ)": 0.48}}, "starts_relaxed": {"by the learned potential": 38, "by DFT": 4}, "in_ωB97X-D3(BJ)": {"parts": [{"part": "W", "count": 1, "Hirshfeld_charge_e": 0.53, "Hirshfeld_spin": 0.7}, {"part": "CO", "count": 2, "distances_Å": {"W–C": 1.986}, "Hirshfeld_charge_e": 0.09, "Hirshfeld_spin": 0.11}, {"part": "CO", "count": 2, "distances_Å": {"W–C": 2.104}, "Hirshfeld_charge_e": 0.14, "Hirshfeld_spin": 0.04}], "angles_degrees": {"C–W–C": [84, 85, 97, 178]}, "zero_point_energy_eV": 0.893, "atoms_Å": "W 0.000 0.000 0.000; C 0.374 1.442 -1.314; O 0.580 2.252 -2.078; C 1.921 -0.051 0.856; O 2.967 -0.092 1.268; C 0.785 -1.174 -1.397; O 1.245 -1.828 -2.199; C -1.949 0.048 -0.790; O -2.973 0.097 -1.256"}}, {"species": "W(CO)4⁻", "spin": "doublet", "⟨S²⟩_in_ωB97M-V": 0.76, "spins_relaxed": ["doublet", "quartet"], "starts_relaxed": {"by the learned potential": 32, "by DFT": 5}, "in_ωB97X-D3(BJ)": {"parts": [{"part": "W", "count": 1, "Hirshfeld_charge_e": -0.04, "Hirshfeld_spin": 0.56}, {"part": "CO", "count": 2, "distances_Å": {"W–C": 1.928}, "Hirshfeld_charge_e": -0.25, "Hirshfeld_spin": -0.02}, {"part": "CO", "count": 2, "distances_Å": {"W–C": 2.031}, "Hirshfeld_charge_e": -0.23, "Hirshfeld_spin": 0.24}], "angles_degrees": {"C–W–C": [85, 92, 174]}, "zero_point_energy_eV": 0.878, "atoms_Å": "W 0.000 0.000 0.000; C 0.490 1.423 -1.206; O 0.784 2.289 -1.931; C 1.817 0.033 0.907; O 2.885 0.059 1.357; C 0.633 -1.165 -1.400; O 1.015 -1.878 -2.243; C -1.905 -0.057 -0.701; O -2.966 -0.084 -1.169"}}], "notes_on_the_results": {"doubts": ["ωB97M-V is 0.46 eV from CCSD(T) for e⁻ + W(CO)4 → W(CO)3⁻ + CO⁺ + e⁻, so the main value is unsure."]}, "run_times": ["ωB97X-D3(BJ) relaxations of a neutral species, with its vibrations, and its single points in four functionals and with spin–orbit coupling, and its ions at that structure, its Hartree–Fock orbitals and its dipole in small fields, in PySCF, 2 runs (7 to 9 atoms): 1,109 to 1,508 s each on 8 vCPUs (AMD EPYC).", "CCSD(T) in a quadruple-zeta basis, in PySCF, 6 runs (9 atoms): 1,018 to 6,866 s each on 32 vCPUs (AMD EPYC).", "search over the ions' shapes, conformers and spins, with the learned potential OrbMol-v2, 2 runs (7 to 9 atoms): 43 to 62 s each on 4 vCPUs (AMD EPYC).", "ωB97X-D3(BJ) relaxations of a cation, with its vibrations, and its single points in four functionals and with spin–orbit coupling, in PySCF, 2 runs (7 to 9 atoms): 1,256 to 2,378 s each on 8 vCPUs (AMD EPYC).", "ωB97X-D3(BJ) relaxations of an anion, with its vibrations, and its single points in four functionals and with spin–orbit coupling, in PySCF, 2 runs (7 to 9 atoms): 1,419 to 2,426 s each on 8 vCPUs (AMD EPYC).", "CCSD(T) in a quadruple-zeta basis, in PySCF, 6 runs (7 atoms): 379 to 12,671 s each on 16 vCPUs (AMD EPYC, Intel Xeon).", "ωB97X-D3(BJ) relaxations of a neutral species, with its vibrations, and its single points in four functionals and with spin–orbit coupling, and its ions at that structure, its Hartree–Fock orbitals and its dipole in small fields, in PySCF (2 atoms): 21 s on 4 vCPUs (AMD EPYC).", "CCSD(T) in a quadruple-zeta basis, in PySCF, 2 runs (2 atoms): 7 to 11 s each on 4 vCPUs (AMD EPYC).", "ωB97X-D3(BJ) relaxations of a cation, with its vibrations, and its single points in four functionals and with spin–orbit coupling, in PySCF (2 atoms): 26 s on 4 vCPUs (AMD EPYC).", "ωB97X-D3(BJ) relaxations of an anion, in PySCF (2 atoms): 14 s on 4 vCPUs (AMD EPYC)."]}